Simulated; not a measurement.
{"formula": "BeGeN2", "space_group": "I-42d", "property": "spin–orbit splittings at the band edges", "method": {"name": "r²SCAN with spin–orbit coupling", "program": "dft", "known_error": "In our tests on 11 semiconductors with no atom heavier than tellurium, r²SCAN's split-off energies were typically 5% under the measured ones (in Carrier and Wei, arXiv:cond-mat/0403409), while its gaps are usually too narrow, and its spin splittings have had only one test against measurement (Sakano et al., arXiv:1205.3005)."}, "notes": ["The bands, and so the gap, were made self-consistent with spin–orbit coupling, with no atom moved.", "Coordinates of k are in the reciprocal axes of the conventional cell.", "The remaining notes are on the crystal's structure and ground state.", "The gap in r²SCAN is typically 20 to 30% too narrow, by our tests."], "structure": {"cell": {"a": 4.177, "c": 8.429}, "sites": [["Be", "4a", 0, 0, 0], ["Ge", "4b", 0, 0, 0.5], ["N", "8d", 0.2321, 0.25, 0.125]], "relaxed_in": "r²SCAN", "starting_structure": "a calculated one from the Alexandria database"}, "values": {"r²SCAN_gap_without_the_coupling_eV": 3.79, "r²SCAN_gap_with_the_coupling_eV": 3.79, "valence_top_at": "Γ", "conduction_bottom_at": "zone-boundary point k = (0, 0, 1)", "valence_spin_splitting_meV": 0, "valence_spin_splitting_coefficient_α_eV_Å": "under 0.05", "conduction_spin_splitting_meV": 0}, "measured": ["Measured on BeGeN2 (Pmc21): band gap 4.9 eV (powder, diffuse reflectance)."], "ground_state": {"method": "r²SCAN", "program": "dft", "energy_above_hull_meV_per_atom": 0, "magnetic_order": "none"}, "notes_on_the_results": {"notes": ["Without the coupling, the valence edge at Γ has three levels within 68 meV. With it, the second pair of levels there lies 12 meV lower than the first, and the third 76 meV lower. The closest fit to one threefold level has a split-off energy of 20 meV. That doesn't count as a value, since unrelated levels can fit so small an energy by chance.", "Without the coupling, the conduction edge isn't a threefold level that lies clear of the other bands, so it gets no split-off energy.", "Spins at the valence edge: the band's two branches lie within 1 meV of each other. Near Γ they have no splitting that is linear in k, or one with a coefficient under 0.05 eV Å.", "Spins at the conduction edge: the band's two branches lie within 1 meV of each other. At the zone-boundary point k = (0, 0, 1) the level is fourfold, or nearly, so no one linear coefficient describes it."]}, "run_times": {"this_property": ["r²SCAN+SOC single point with band energies (8 atoms, 128 k-points, with a search for the band edges over many further k-points): 9 s on 16 vCPUs (AMD EPYC)."]}}